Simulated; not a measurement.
{"formula": "BaSrNF", "space_group": "R3m", "property": "surface energy and band edges", "of": {"face": "(0 1 -1 8)", "terminations": ["half a plane of F, with Sr at 0.56 Å beneath it as cut", "half a plane of F, with Ba at 0.41 Å beneath it as cut"]}, "method": {"name": "r²SCAN on a slab", "program": "dft"}, "notes": ["The cut leaves half of one plane on each side, and a face that ends in a whole plane can have very different values.", "The cut breaks 8.4 Ba–F (3.09 Å), 6.0 Sr–F (2.68 Å), 2.4 Ba–N (2.65 Å) and 2.4 Sr–N (2.62 Å) bonds per nm², for the two new faces together.", "The slab's two sides differ, so its energy and stress are their means, and any pair of numbers is in the order of the terminations.", "The slab is bare and stoichiometric. A learned potential (PET-OMat) chose its cut.", "The remaining notes are on the crystal's structure and ground state.", "The gap in r²SCAN is typically 20 to 30% too narrow, by our tests."], "caution": "Some of these results are doubtful; see the notes after them.", "structure": {"cell": {"a": 3.795, "c": 19.904}, "sites": [["Ba", "3a", 0, 0, 0], ["Sr", "3a", 0, 0, 0.1864], ["N", "3a", 0, 0, 0.5921], ["F", "3a", 0, 0, 0.776]], "relaxed_in": "r²SCAN", "starting_structure": "a calculated one from the Alexandria database", "slab": {"atoms": 80, "thickness_A": 19.8, "surface_cell": {"a": 7.59, "b": 10.99, "gamma": 90.0}}}, "values": {"mean_surface_energy_J_per_m2": null, "ionisation_energy_eV": null, "electron_affinity_eV": null}, "ground_state": {"method": "r²SCAN", "program": "dft", "energy_above_hull_meV_per_atom": 16, "magnetic_order": "none"}, "notes_on_the_results": {"notes": ["As cut, the slab has an electric field inside, from a polar cut or from charge that passes between its sides, and it wasn't relaxed. Another termination of this face needn't have one. Such a field tilts a slab's levels, and makes its energy depend on its thickness. So its figures are unreliable, and none is given as a value."], "on_the_method": {"known_error": "None applies, since it gives no value."}}, "run_times": {"this_property": ["The learned potential PET-OMat, first guess at the structure, which DFT may not use (4 atoms): 13 s on 4 vCPUs (AMD EPYC).", "The learned potential PET-OMat, screening and relaxations of candidate slabs, 6 runs (at most 128 atoms): from 26 s (1 face) to 2.3 min (13 faces) on 16 vCPUs (AMD EPYC), summing to 5.3 min.", "r²SCAN single point, 19 runs: from 11 s (24 atoms, 24 k-points, cell with vacuum) to 4.1 min (80 atoms, 40 k-points, cell with vacuum) on 16 vCPUs (AMD EPYC), summing to 20 min.", "r²SCAN single point, 15 runs: from 6 s (4 atoms, 144 k-points) to 98 s (4 atoms, 2,400 k-points) on 4 vCPUs (AMD EPYC), summing to 6.9 min.", "r²SCAN relaxation in a fixed cell, 2 runs (cell with vacuum): 20 s (28 atoms, 9 k-points, 5 steps) and 66 s (40 atoms, 16 k-points, 8 steps) on 16 vCPUs (AMD EPYC).", "r²SCAN single point with band energies (40 atoms, 25 k-points, bands at 20 k-points, cell with vacuum): 64 s on 16 vCPUs (AMD EPYC).", "r²SCAN single point with band energies (4 atoms, 108 k-points, bands at 1 k-point): 5 s on 4 vCPUs (AMD EPYC).", "HSE06 single point with band energies (4 atoms, 108 k-points, bands at 2 k-points): 11 s on 16 vCPUs (AMD EPYC).", "HSE06 single point (28 atoms, 9 k-points, cell with vacuum): 43 s on 16 vCPUs (AMD EPYC).", "Together these used 8.2 vCPU-hours.", "These runs were for 9 cuts of its faces together."]}}